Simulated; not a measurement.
{"material": "amorphous Ta₅₆La₂₅Hf₁₉ oxide", "family": "amorphous high-κ oxides", "design": {"base": "Ta", "second": "La", "second_percent": 25, "third": "Hf", "third_percent": 19, "fourth": null, "fourth_percent": 0, "nitrogen": 0}, "nominal_atomic_percent": {"Hf": 6.02, "La": 7.92, "O": 68.3, "Ta": 17.75}, "method": "The learned potential PET-MAD-S 1.6 cooled 6 melts of about 101 atoms (starting temperature 4200 to 4500 K) at 93 to 99 K/ps, with its pressure corrected to DFT's, to 45% of their starting temperature, and then to 300 K in a few ps. r²SCAN+rVV10 then relaxed each glass's atoms and volume at 0 K. Springs kept the hot anions from pairing. So fast a quench leaves more disorder than a real glass has, and the composition may really crystallise or unmix. VASP then calculated the cells in r²SCAN+rVV10 at one k-point, without spin. A cell counts as relaxed if no force is over 0.15 eV/Å. A learned potential proposes how the ions follow a strain or a field, and directions in which it slides are pinned. That can leave one cell's modulus a fifth too high. The moduli are Voigt's averages, an upper bound. Neighbours are counted within 1.32 times the cation's usual distance to its three nearest anions, and their means are over the cations. The mean bond length averages each kind of bond's median. The formation energy is from the elements' crystals and molecules, whose runs had their own cutoff and k-meshes, with no correction. The electrons' responses are plain r²SCAN's. The spectrum is of independent electrons on a finer mesh, with the empty bands raised by HSE06's shift. Tauc's line is fitted where α is 30,000 to 200,000 per cm, and no gap is given where it ends well below the cells' lowest transitions. The index is at 633 nm, from ε∞ in a finite field, with that spectrum's dispersion.", "check_against_measurements": {"summary": "Against measurements on dense films and bulk glasses of oxides and oxynitrides, this method's mean error, and its root-mean-square error in a change, were: density 1% low and 5% (45 cases); Young's modulus 18% low and 21% (29 cases); index 1% high and 3% (34 cases); dielectric constant κ 3% low and 37% (76 cases); Tauc gap 13% low and 23% (31 cases, and 1 with no value). Over amorphous materials of all sorts, they were 1% high and 2% for 50 bond lengths, and 1% high and 13% for 53 coordination numbers. No formation energy or thermal conductivity was compared.", "properties": {"density": {"bar": "met", "least_change_taken_as_resolved": "12%"}, "Young's modulus": {"bar": "missed, with an error in a change of 21% (23% among films), against a bar of 11% and 64% for predicting no change", "least_change_taken_as_resolved": "26%"}, "refractive index": {"bar": "missed, with an error in a change of 4.1% among films, against a bar of 3.5% and 19% for predicting no change", "least_change_taken_as_resolved": "7%"}, "dielectric constant κ": {"bar": "missed, with an error in a change of 37% (45% among films), against a bar of 15% and 90% for predicting no change", "least_change_taken_as_resolved": "57%"}, "Tauc gap": {"bar": "missed, with an error in a change of 23%, against a bar of 9% and 39% for predicting no change", "least_change_taken_as_resolved": "26%"}, "mean bond length": {"bar": "missed, with an error in a change of 2.7% among films, against a bar of 2% and 22% for predicting no change", "least_change_taken_as_resolved": "4%"}, "mean coordination number": {"bar": "missed, with an error in a change of 13% (15% among films), against a bar of 10% and 69% for predicting no change", "least_change_taken_as_resolved": "17%"}}}, "density_g_per_cm3": {"mean": 7.673, "standard_error": 0.096, "cells": 5}, "youngs_modulus_gpa": {"mean": 91.513, "standard_error": 7.325, "cells": 5}, "refractive_index": {"mean": 2.072, "standard_error": 0.019, "cells": 3}, "static_dielectric_constant": {"mean": 19.037, "standard_error": 0.563, "cells": 3}, "tauc_gap_ev": {"mean": 4.943, "standard_error": 0.036, "cells": 3}, "mean_coordination": {"mean": 6.219, "standard_error": 0.076, "cells": 5}, "mean_bond_length_angstrom": {"mean": 2.155, "standard_error": 0.006, "cells": 5}, "formation_energy_ev_per_atom": {"mean": -3.362, "standard_error": 0.009, "cells": 5}, "reuss_lower_bound_on_youngs_modulus_gpa": 79.37, "neighbours": {"Hf": {"O": {"number": 6.367, "median_distance_angstrom": 2.095}}, "La": {"O": {"number": 7.425, "median_distance_angstrom": 2.509}}, "O": {"Hf": {"number": 0.554, "median_distance_angstrom": 2.095}, "La": {"number": 0.861, "median_distance_angstrom": 2.509}, "Ta": {"number": 1.47, "median_distance_angstrom": 1.97}}, "Ta": {"O": {"number": 5.633, "median_distance_angstrom": 1.97}}}, "spectrum": {"note": "Near and below the gap it includes the defect states that so fast a quench leaves.", "photon_energy_ev": [3.9, 4.4, 4.9, 5.4, 5.9, 6.4, 6.9, 7.4, 7.9], "epsilon_2": [0.0, 0.0, 0.028, 0.445, 1.792, 3.571, 4.805, 5.219, 5.046]}, "notes_on_the_results": {"remarks": ["Cell 2 gave no relaxation. The relaxation stalled.", "HSE06's highest filled and lowest empty levels at Γ, which may be a defect's, lie 4.98, 4.85, 4.69 eV apart in the cells. It puts the six levels on each side of the gap 1.07 eV further apart, on average, than r²SCAN does.", "Tauc's line is fitted to the cells' mean r²SCAN spectrum of independent electrons, raised by that much, where α is 30,000 to 200,000 cm⁻¹. α first reaches 10,000 cm⁻¹ at 5.10 eV and 100,000 cm⁻¹ at 5.65 eV.", "The cells' own indices are 2.108, 2.052, 2.055, and those cells' mean density is 7.674 g/cm³."]}, "run_times": ["melt and quench on the learned potential PET-MAD-S 1.6 (with VASP's single points, to correct its pressure), 6 runs (101 atoms): 6,299 to 11,665 s each on 4 vCPUs (AMD EPYC, Intel Xeon).", "r²SCAN+rVV10 relaxation in VASP, 6 runs (101 atoms): 749 to 8,163 s each on 16 vCPUs (AMD EPYC, Intel Xeon).", "r²SCAN response to a field in VASP, 3 runs (101 atoms): 2,760 to 6,453 s each on 16 vCPUs (AMD EPYC).", "r²SCAN+rVV10 force constants in VASP, 3 runs (101 atoms): 709 to 1,637 s each on 16 vCPUs (AMD EPYC, Intel Xeon).", "r²SCAN+rVV10 elastic constants in VASP, 5 runs (101 atoms): 1,277 to 2,533 s each on 16 vCPUs (AMD EPYC, Intel Xeon).", "HSE06 levels in VASP, 3 runs (101 atoms): 319 to 704 s each on 16 vCPUs (AMD EPYC).", "r²SCAN optical spectrum in VASP, 3 runs (101 atoms): 948 to 1,279 s each on 16 vCPUs (AMD EPYC, Intel Xeon).", "r²SCAN response to a field in VASP (again, by damped steps, as the Born charges had missed their sum rule) (101 atoms): 4,670 s on 16 vCPUs (AMD EPYC)."]}